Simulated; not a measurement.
{"formula": "CsGeBr3", "space_group": "Pm-3m", "property": "surface energy and band edges", "of": {"face": "(3 1 0)", "termination": "half a plane of CsGeBr, with 2 Br at 0.87 Å beneath it as cut"}, "method": {"name": "r²SCAN+rVV10 on a slab, with HSE06 for the band edges that are marked so", "program": "dft", "known_error": "In our tests on ten faces, ionisation energies were on average 0.4 eV off in HSE06 and 0.8 in r²SCAN, and up to 1.1 and 1.7 too low (MgO), and seven faces' affinities 0.3 and 0.4 eV off on average, and up to 0.9 and 1.2; the surface energy is untested."}, "notes": ["The cut leaves half of one plane on each side, and a face that ends in a whole plane can have very different values.", "The cut breaks 14.7 Cs–Br (3.88 Å) and 5.2 Ge–Br (2.75 Å) bonds per nm², for the two new faces together.", "The slab is bare and stoichiometric. A learned potential (PET-OMat) chose its cut and starting positions, from which r²SCAN+rVV10 relaxed it, with its middle held. A reconstruction may have been missed.", "The remaining notes are on the crystal's structure and ground state.", "A real form can lie above another if it is made at high pressure or temperature. DFT can also misrank two forms, as r²SCAN puts rutile above anatase, and hcp Co above bcc."], "caution": "Some of these results are doubtful; see the notes after them.", "values": {"surface_energy_J_per_m2": null, "ionisation_energy_eV": 4.07, "electron_affinity_eV": 3.51, "ionisation_energy_hse06_eV": 4.2, "electron_affinity_hse06_eV": 3.34, "gap_at_face_eV": 0.55, "tensile_surface_stress_averaged_over_directions_N_per_m": -0.2, "outer_atoms_move_out_from_slab_middle_A": {"Cs": -0.35, "Ge": 0.02, "Br": -0.14}}, "structure": {"cell": {"a": 5.493}, "sites": [["Cs", "1a", 0, 0, 0], ["Ge", "1b", 0.5, 0.5, 0.5], ["Br", "3c", 0, 0.5, 0.5]], "relaxed_in": "r²SCAN+rVV10", "starting_structure": "a calculated one from the Materials Project", "slab": {"atoms": 90, "thickness_A": 15.6, "surface_cell": {"a": 10.99, "b": 17.37, "gamma": 90.0}}}, "ground_state": {"method": "r²SCAN+rVV10", "program": "dft", "energy_above_hull_meV_per_atom": 8, "magnetic_order": "none"}, "notes_on_the_results": {"notes": ["Relaxed in a learned potential, the crystal would itself distort in this face's cell. That may have lowered the surface energy by up to 0.03 J/m², so it isn't given as a value. The slab's free planes may have distorted too, so its other values are less sure.", "Another cut of this face, which the learned potential puts about as low or lower, wasn't calculated to the end or failed a check.", "The remaining notes are on the crystal's structure and ground state.", "The crystal lies 8 meV per atom above another structure of this formula, one from the Materials Project in space group R3m.", "At its size, the gap in r²SCAN+rVV10 is typically 20 to 40% too narrow, by our tests, and can be under half the real one."]}, "run_times": {"this_property": ["The learned potential PET-OMat, first guess at the structure, which DFT may not use (5 atoms): 8 s on 4 vCPUs (AMD EPYC).", "The learned potential PET-OMat, screening and relaxations of candidate slabs, 4 runs (at most 128 atoms): from 47 s (1 face) to 2.4 min (7 faces) on 16 vCPUs, summing to 5.7 min.", "r²SCAN+rVV10 relaxation in a fixed cell, 12 runs (cell with vacuum): from 22 s (50 atoms, 6 k-points, 5 steps) to 3.6 min (90 atoms, 6 k-points, 7 steps) on 16 vCPUs, summing to 15 min.", "r²SCAN+rVV10 single point, 22 runs: from 8 s (5 atoms, 304 k-points) to 3.5 min (90 atoms, 6 k-points, cell with vacuum) on 16 vCPUs, summing to 17 min.", "r²SCAN+rVV10 single point, 2 runs (10 atoms): 10 s (120 k-points) and 37 s (132 k-points) on 4 vCPUs.", "r²SCAN+rVV10 single point with band energies, 6 runs (cell with vacuum): from 72 s (70 atoms, 12 k-points, bands at 14 k-points) to 3.8 min (90 atoms, 8 k-points, bands at 10 k-points) on 16 vCPUs, summing to 16 min.", "r²SCAN+rVV10 single point with band energies, 2 runs (5 atoms, bands at 1 k-point): 6 s (5×5×5 k-mesh) and 8 s (108 k-points) on 4 vCPUs (Intel Xeon).", "HSE06 single point with band energies (5 atoms, 5×5×5 k-mesh, bands at 1 k-point): 13 s on 16 vCPUs (AMD EPYC).", "HSE06 single point, 5 runs (cell with vacuum): from 92 s (60 atoms, 2 k-points) to 13 min (50 atoms, 6 k-points) on 16 vCPUs, summing to 23 min.", "Together these used 21 vCPU-hours.", "These runs were for 6 cuts of its faces together."]}}